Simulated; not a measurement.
{"formula": "Gd2B4O9", "space_group": "P-1", "property": "magnetic ground state among collinear orders", "method": {"name": "r²SCAN", "program": "dft", "known_error": "On compounds whose moments are Gd's in our tests, it told rightly whether a magnet has a net moment or is an antiferromagnet in 74 of 88, and gave a net moment to 14 of the 68 antiferromagnets. Its competing phases and elements may have used one too. Put on one zero, their energies agreed within 0.13 meV per atom in nine of ten, but about one magnetic run in fifty ended in another state."}, "notes": ["The moments are spins alone, and a site's is that within a sphere whose radius is about 0.4 of its atom's shortest bond.", "A label such as Gd1 counts that element's sites, in the structure's order.", "The measured crystal that matches it was made under high pressure, and may be only metastable at normal pressure.", "The gap in r²SCAN is typically 20 to 30% too narrow, by our tests."], "caution": "Some of these results are doubtful; see the notes after them.", "structure": {"cell": {"a": 6.2, "b": 6.482, "c": 7.522, "alpha": 102.28, "beta": 97.06, "gamma": 102.55}, "sites": [["Gd", "2i", 0.0475, 0.0917, 0.2847], ["Gd", "2i", 0.3868, 0.6774, 0.3586], ["B", "2i", 0.1264, 0.3566, 0.6527], ["B", "2i", 0.1617, 0.6786, 0.9256], ["B", "2i", 0.2296, 0.3345, 0.981], ["B", "2i", 0.4949, 0.1487, 0.188], ["O", "2i", 0.0051, 0.7855, 0.0177], ["O", "2i", 0.0412, 0.5359, 0.7485], ["O", "2i", 0.0768, 0.8159, 0.4425], ["O", "2i", 0.2615, 0.2642, 0.7908], ["O", "2i", 0.2728, 0.5691, 0.0388], ["O", "2i", 0.2787, 0.4062, 0.5255], ["O", "2i", 0.3135, 0.864, 0.8805], ["O", "2i", 0.3604, 0.2818, 0.1401], ["O", "2i", 0.4337, 0.0482, 0.3226]], "relaxed_in": "r²SCAN", "starting_structure": "a measured one from the Crystallography Open Database"}, "values": {"magnetic_order": "antiferromagnetic", "kind_of_order_is_decided_in_this_method": false, "net_moment_μB_per_formula_unit": 0.0, "site_moments_μB": {"Gd1": [6.86, -6.86], "Gd2": [6.88, -6.88]}, "list_of_orders": [{"order": "spins opposed in all of the Gd1–Gd1 pairs at 3.75 Å, all of the Gd1–Gd2 pairs at 3.81 Å, all of the Gd2–Gd2 pairs at 3.81 Å, none of the Gd1–Gd1 pairs at 4.13 Å and none of the Gd1–Gd2 pairs at 4.30 Å", "energy_meV_per_magnetic_atom": -0.7}, {"order": "the ground state's order (spins opposed in all of the Gd1–Gd1 pairs at 3.75 Å, all of the Gd1–Gd2 pairs at 3.81 Å, all of the Gd2–Gd2 pairs at 3.81 Å, all of the Gd1–Gd1 pairs at 4.13 Å and none of the Gd1–Gd2 pairs at 4.30 Å)", "energy_meV_per_magnetic_atom": -0.7}, {"order": "spins opposed in all of the Gd1–Gd1 pairs at 3.75 Å, all of the Gd1–Gd2 pairs at 3.81 Å, none of the Gd2–Gd2 pairs at 3.81 Å, none of the Gd1–Gd1 pairs at 4.13 Å and none of the Gd1–Gd2 pairs at 4.30 Å", "energy_meV_per_magnetic_atom": -0.6}, {"order": "parallel spins", "energy_meV_per_magnetic_atom": 0}]}, "ground_state": {"method": "r²SCAN", "program": "dft", "energy_above_hull_meV_per_atom": 0}, "notes_on_the_results": {"notes": ["By their coarse meshes of k-points, the list's energies can be several meV off.", "The lowest orders that were compared lie within 1 meV per magnetic atom of each other, so in this method the crystal would order only below about 10 K, if at all, unless other pairs of spins couple more strongly.", "The magnetic order is undecided, since the lowest states are too close to rank with confidence. One of them has a net moment of 7.0 μB per formula unit, and the values are for another. Spins are opposed in all of the Gd1–Gd1 pairs at 3.75 Å and in all of the Gd1–Gd2 pairs at 3.81 Å. The spins form alternating (101) layers, 1.8 to 2.5 Å apart.", "This is the lowest state found from 34 collinear starts. The list's distances and energies, per Gd, are from rougher runs with fewer k-points, on the structure relaxed from parallel spins. With the full k-points, and relaxed only where that promised a gain, this state lies 0.7 meV per Gd below parallel spins. Relaxing this order promised next to no gain, so its structure is the one to which the parallel start relaxed. The gap depends on the order: in r²SCAN and on the same k-points, another state, with a net moment of 7.0 μB per formula unit, has a gap that is 0.05 eV narrower. In the rougher runs, an opposed order at −0.7 meV per Gd has a gap in r²SCAN that is 0.11 eV wider than parallel spins'. The list leaves out further states, from −0.5 up."]}}